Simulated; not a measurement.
{"formula": "GdAlCO", "space_group": "R-3m", "property": "relaxed structure and formation energy", "method": {"name": "r²SCAN", "program": "dft", "known_error": "On compounds other than oxides and halides in our tests, it missed measured formation enthalpies by 0.06 eV per atom and volumes by 1.6% on average. Its competing phases and elements may have used any of our builds. Put on one zero, their energies agreed within 0.13 meV per atom in nine of ten, but about one magnetic run in fifty ended in another state."}, "notes": ["A learned potential took the relaxation's first steps, and DFT finished it. No distortion of lower symmetry was looked for, except any that an order of spins or orbitals brings, so the crystal may be unstable against one.", "The hull is built from a list of measured and predicted phases of these elements, in the same method. Most of those were relaxed by a learned potential and then loosely by DFT, which in a few left the potential's cell as it was.", "A label such as Gd1 counts that element's sites, in the structure's order.", "Our list of phases has no other structure of this formula, so none was compared.", "r²SCAN can choose the wrong magnetic order, or give one to a crystal that really has none."], "caution": "Some of these results are doubtful; see the notes after them.", "values": {"formation_energy_eV_per_atom": -1.742, "energy_above_hull_meV_per_atom": 32, "cohesive_energy_eV_per_atom": 6.26, "band_gap_eV": 0.35, "gap_is_direct": false, "least_direct_gap_eV": 0.37, "density_g_per_cm3": 6.39, "volume_Å3_per_atom": 13.79, "magnetic_order": "ferrimagnetic", "kind_of_order_is_decided_in_this_method": true, "net_moment_μB_per_formula_unit": 3.5, "dimensions_of_bonding": 3, "is_polar": false, "nearest_neighbours_Å": {"Al–O": 1.81, "Al–C": 2.13, "Gd–O": 2.29, "Gd–C": 2.6}, "neighbours": {"Gd1": "6 O at 2.29 Å [GdO₆ octahedron, angles 80 to 100°]", "Gd2": "6 C at 2.60 Å, 6 Al at 3.07 Å and 6 Gd at 3.50 Å [GdC₆ octahedron, angles 85 to 95°]", "Al": "1 O at 1.81 Å, 3 C at 2.13 Å and 3 Gd at 3.07 Å [AlOC₃ tetrahedron]", "C": "3 Al at 2.13 Å and 3 Gd at 2.60 Å", "O": "1 Al at 1.81 Å and 3 Gd at 2.29 Å"}, "shortest_distances_of_other_pairs_Å": {"Al–Al": 3.5}, "lowest_mixture_of_other_formulas": [{"formula": "GdAl3C3", "space_group": "P6_3/mmc", "share_of_atoms": 0.583, "formation_energy_eV_per_atom": -0.382, "structure_is_from": "the Materials Project"}, {"formula": "Gd2O3", "space_group": "Ia-3", "share_of_atoms": 0.417, "formation_energy_eV_per_atom": -3.722, "structure_is_from": "the Materials Project"}], "energy_above_that_mixture_meV_per_atom": 32}, "structure": {"cell": {"a": 3.502, "c": 31.165}, "sites": [["Gd", "3a", 0, 0, 0], ["Gd", "3b", 0, 0, 0.5], ["Al", "6c", 0, 0, 0.2407], ["C", "6c", 0, 0, 0.1143], ["O", "6c", 0, 0, 0.2988]], "relaxed_in": "r²SCAN", "before_relaxation": {"source": "a calculated one from the Open Quantum Materials Database", "space_group": "R-3m", "cell": {"a": 3.489, "c": 31.22}, "sites": [["Gd", "3a", 0, 0, 0], ["Gd", "3b", 0, 0, 0.5], ["Al", "6c", 0, 0, 0.2402], ["C", "6c", 0, 0, 0.1146], ["O", "6c", 0, 0, 0.2986]]}}, "notes_on_the_results": {"notes": ["Through its 6 O, Gd1 shares edges with 6 Gd, and corners with 6 Al. Through its 6 C, Gd2 shares edges with 6 Gd and 6 Al, and corners with 6 Al. Through its 3 C and 1 O, Al shares edges with 3 Gd, and corners with 6 Gd and 6 Al (Al–C–Al 110°).", "The formation energy is relative to ferromagnetic hcp Gd, fcc Al, graphite and O₂ molecules.", "Both edges of the gap belong to the majority spin. Its gap is called direct or indirect in the zone of the magnetic cell, which is 4 times as large as the crystal's primitive cell and folds its bands.", "In r²SCAN, a gap as narrow as this crystal's is often half the real one, or less."]}, "run_times": {"relaxation_and_ground_state": ["The learned potential PET-OMat, first guess at the structure, which DFT may not use (8 atoms): 9 s on 4 vCPUs (AMD EPYC).", "r²SCAN single point, 13 runs (spin-polarised): from 8 s (8 atoms, 98 k-points, light settings) to 29 s (16 atoms, 72 k-points, light settings) on 4 vCPUs (Intel Xeon), summing to 3.6 min.", "r²SCAN single point, 5 runs (spin-polarised): from 8 s (16 atoms, 256 k-points) to 90 s (32 atoms, 90 k-points) on 16 vCPUs, summing to 2.5 min.", "r²SCAN relaxation (8 atoms, 169 k-points, spin-polarised, 6 steps): 19 s on 4 vCPUs (Intel Xeon).", "r²SCAN single point with band energies, 3 runs (32 atoms, 90 k-points, spin-polarised): from 1.9 min (bands at 15 k-points) to 3.0 min (bands at 173 k-points) on 16 vCPUs (Intel Xeon), summing to 7.2 min.", "Together these used 2.8 vCPU-hours."]}}